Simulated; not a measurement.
{"formula": "Ni3Ga", "space_group": "I4/mmm", "property": "Bader charges", "method": {"name": "r²SCAN, with Bader's analysis of the density", "program": "our DFT code", "known_error": "In our tests on over 100 crystals, our DFT code's and VASP's mean charges of an element differed by 0.01 e in the median, and by about 0.3 e at most, in perchlorates, where our DFT code's match a calculation with all the electrons."}, "notes": ["Sites are numbered by element in the order of the structure's list, and are given only where an element's atoms differ by 0.05 e or more.", "A Bader charge is not an oxidation state: in a salt it's usually smaller, and in an alloy it also counts how the atoms share the space.", "Our own script averages the atoms' charges, and gives any maximum of the density on a bond between two like atoms of a non-metal or metalloid to those atoms.", "Electrons between the atoms, as in an electride, count as an atom's unless the density has a maximum there."], "caution": "The crystal's structure or ground state is in some doubt; see the notes after the results.", "structure": {"cell": {"a": 3.611, "c": 6.799}, "sites": [["Ni", "2a", 0, 0, 0], ["Ni", "4d", 0, 0.5, 0.25], ["Ga", "2b", 0, 0, 0.5]], "relaxed_in": "r²SCAN", "starting_structure": "a calculated one from the Alexandria database"}, "values": {"mean_charges_e": {"Ni": -0.14, "Ga": 0.41}, "charges_of_unlike_sites_e": {"Ni1": -0.1, "Ni2": -0.15}, "mean_basin_volumes_Å3": {"Ni": 11.1, "Ga": 11.1}}, "ground_state": {"method": "r²SCAN", "program": "our DFT code", "energy_above_hull_meV_per_atom": 31, "magnetic_order": "ferromagnetic", "kind_of_order_is_decided_in_this_method": false}, "notes_on_the_results": {"notes": ["The remaining notes are on the crystal's structure and ground state.", "The crystal lies 31 meV per atom above another structure of this formula, one from the Materials Project in space group Pm-3m.", "The magnetic order is undecided, since the lowest states are too close to rank with confidence. DFT often gives a metal weak moments that the real one lacks, so this one's may not be real."]}, "run_times": {"this_property": ["Our DFT code, r²SCAN single point with Bader charges (4 atoms, 4,800 k-points, spin-polarised): 83 s on 4 vCPUs (AMD EPYC)."]}}